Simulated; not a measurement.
{"formula": "Ta4Fe3", "space_group": "I4/mmm", "property": "magnetocrystalline anisotropy and orbital moments", "method": {"name": "r²SCAN with spin–orbit coupling, in the projected form, by second variation, summed by tetrahedra", "program": "dft", "known_error": "On 20 ferromagnetic metals in our tests, given their measured structures and orders, it had the measured easy direction for 16 and the anisotropy constant within a factor of two for 10, but another order can reverse its sign. r²SCAN has no unique form for spins that can tilt. On 60 random magnets with small cells, in the DFT code but with smearing, older PAW data and coarser k-meshes, the spin–orbit part in its multicollinear form, which we trust less, differed from the projected form's by a median of 21%, and had the other sign for 6. In the projected form, second variation came within 10% of self-consistent runs for 56 of the 58 of those that had both."}, "notes": ["With so heavy an element, second variation can be a third off a self-consistent result.", "The anisotropy is for 0 K, and includes the dipolar energy. We haven't tested the orbital moments against measurements.", "An element's sites are numbered as they come in the structure.", "The remaining notes are on the crystal's structure and ground state.", "r²SCAN puts the magnetic metals Cr, Fe and Co too low in energy beside many of their compounds, so one that has been made can seem unstable, most of all where that element is among its competing phases.", "r²SCAN can give a metal moments that are too large, or that the real one lacks, and can choose the wrong order."], "caution": "The crystal's structure or ground state is in some doubt; see the notes after the results.", "structure": {"cell": {"a": 3.106, "c": 22.014}, "sites": [["Ta", "4e", 0, 0, 0.1531], ["Ta", "4e", 0, 0, 0.4308], ["Fe", "2a", 0, 0, 0], ["Fe", "4e", 0, 0, 0.2811]], "relaxed_in": "r²SCAN", "starting_structure": "a calculated one from the Alexandria database"}, "values": {"anisotropy_constant_MJ_per_m3": -2.76, "anisotropy_energy_meV_per_magnetic_atom": -0.61, "easy_plane_at_right_angles_to": "c", "direction_is_clear_of_the_k_point_error": true, "field_that_turns_it_out_of_the_plane_T": 16, "spin_magnetisation_T": 0.44, "orbital_moments_μB": {"spins along c": {"Ta1": -0.064, "Ta2": -0.031, "Fe1": 0.061, "Fe2": 0.068}, "spins along a": {"Ta1": -0.051, "Ta2": -0.035, "Fe1": 0.066, "Fe2": 0.082}}}, "ground_state": {"method": "r²SCAN", "program": "dft", "energy_above_hull_meV_per_atom": 43, "magnetic_order": "ferromagnetic"}, "notes_on_the_results": {"notes": ["Spin–orbit coupling is added to the collinear state by second variation. In r²SCAN the spin moments within atomic spheres are Ta1 −0.36, Ta2 −0.25, Fe1 1.69, Fe2 2.31 μB. The magnetic atoms are taken to be those of Fe1 and Fe2.", "The spins lie in the plane at right angles to c. Along c they cost 0.61 meV per magnetic atom more, so K = −2.76 MJ/m³, to within about 0.11 from the k-points and how they are summed.", "In meV per magnetic atom, the energy along a less that along c is made of −0.57 from spin–orbit coupling in second variation with smearing, +0.00 from removing the smearing and −0.04 from the dipolar fields between the atoms (without a sample's shape). Half the change in each element's spin–orbit energy is Ta −0.74, Fe +0.01. That splits what two elements cause together equally between them, and would add up to the first part if second order were exact.", "Orbital moments are means over a site's atoms, projected on orthogonalised (Löwdin) atomic orbitals, in second variation, and positive where parallel to the atom's spin.", "As a magnet it has no easy axis, and so no magnetic hardness.", "The dipolar part is summed over the spin density of the run without spin–orbit coupling. It leaves out each atom's field on itself, taking an atom to be all the points that lie nearest to it.", "In its projected form, r²SCAN sees the spin density only along the direction that is being tested, so a tilt of the spins away from that direction has no exchange field.", "The finest k-mesh has 3,136 points. The directions' energies are summed on it by tetrahedra, which have no smearing but converge more slowly with the k-mesh. The density, the spin and orbital moments and the elements' shares have a Gaussian smearing of 0.1 eV. The PAW data and the cutoff, of 561 eV, are the defaults of the DFT code.", "The remaining notes are on the crystal's structure and ground state.", "Another structure of this formula, one from Alexandria in space group P6/mmm, lies 26 meV per atom below the crystal."]}, "run_times": {"this_property": ["r²SCAN single point (7 atoms, 392 k-points, spin-polarised): 57 s on 4 vCPUs (Intel Xeon).", "NumPy and SciPy, dipolar sum over the spin density: 10 s on 4 vCPUs (Intel Xeon).", "r²SCAN single point with force-theorem magnetic anisotropy, continued from the converged state, 2 runs (7 atoms, 392 k-points, spin-polarised): 2.0 min and 10 min (3,136-point k-mesh for the non-self-consistent bands) on 4 vCPUs (Intel Xeon).", "Together these used 53 vCPU-minutes."]}}